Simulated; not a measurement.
{"formula": "MgAuZn2", "space_group": "Cmcm", "property": "electric field gradients and quadrupole couplings", "method": {"name": "r²SCAN", "program": "dft", "known_error": "These runs use's own PAW data, which differ from the ground state's."}, "notes": ["The gradients are for atoms at rest. Vzz is the tensor's principal value of largest size. A coupling is the size of eQVzz/h, for the isotope's tabulated quadrupole moment Q (Stone, IAEA, INDC(NDS)-0833, 2021).", "Spin–orbit coupling is left out, which can move the gradients at and beside Au. In our tests it moved some heavy elements' by next to nothing, and Bi's in Bi₂Se₃ by over half."], "caution": "Some of these results are doubtful; see the notes after them.", "structure": {"cell": {"a": 4.175, "b": 9.021, "c": 7.378}, "sites": [["Mg", "4c", 0, 0.0675, 0.25], ["Au", "4c", 0, 0.7687, 0.25], ["Zn", "8f", 0, 0.3683, 0.064]], "relaxed_in": "r²SCAN", "starting_structure": "a calculated one from the Alexandria database"}, "values": {"sites": {"Mg": {"Vzz_1e21_V_per_m2": 2.23, "asymmetry": 0.63, "isotope": "25Mg", "quadrupole_coupling_size_MHz": 10.7, "highest_NQR_line_MHz": 3.02}, "Au": {"Vzz_1e21_V_per_m2": -6.77, "asymmetry": 0.69, "Vzz_axis": "along a", "isotope": "197Au", "quadrupole_coupling_size_MHz": 89.5, "highest_NQR_line_MHz": 48.2}, "Zn": {"Vzz_1e21_V_per_m2": -3.21, "asymmetry": 0.83, "isotope": "67Zn", "quadrupole_coupling_size_MHz": 9.46, "highest_NQR_line_MHz": 2.57}}}, "ground_state": {"method": "r²SCAN", "program": "dft", "energy_above_hull_meV_per_atom": 41, "magnetic_order": "none"}, "notes_on_the_results": {"notes": ["By Löwdin's projections in the DFT code, Au's d orbitals hold 9.80 electrons, and dxy + dx²−y² − (dxz + dyz)/2 − dz² is +0.01, with z along the axis of Vzz. These counts move charge from anions to cations, so they compare only between sites with like neighbours, and to about 0.03 electron. A positive imbalance makes Vzz more positive, but uneven p orbitals, which aren't counted, often outweigh it.", "The gradient at Au is less sure than the known error says. Those of linear gold(I) were 11 to 38% too small, and those of square-planar gold(III) up to 1.9 mm/s off, most of all where the measured one is near zero.", "At Mg and Zn, a coarser mesh of k-points may change the gradient by up to a quarter, or by 0.04 × 10²¹ V/m² where it is small.", "Where the asymmetry is near 1, Vzz's sign and axis say little."]}, "run_times": {"this_property": ["r²SCAN single point with electric field gradients (8 atoms, 2,880 k-points): 80 s on 4 vCPUs (Intel Xeon).", "r²SCAN single point with electric field gradients on a coarser k-mesh as a check (8 atoms, 1,350 k-points): 76 s on 4 vCPUs (Intel Xeon).", "r²SCAN single point (8 atoms, 800 k-points): 46 s on 4 vCPUs (Intel Xeon).", "Together these used 13 vCPU-minutes."]}}